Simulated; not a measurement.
{"material": "amorphous Ge₃₀S₅₈.₈Te₁₁.₂", "family": "chalcogenide glasses", "design": {"Ge": 30, "As": 0, "Sb": 0, "Si": 0, "Ga": 0, "chalcogens": {"S": 84, "Te": 16}}, "nominal_atomic_percent": {"Ge": 30, "S": 58.8, "Te": 11.2}, "method": "A learned potential (a NEP fitted to r²SCAN-D3) cooled 16 melts of about 400 atoms from 1400 K at 0.5 K/ps in LAMMPS. The melts were cooled under 0.1 GPa, which was then released. The densities and neighbours are the potential's, at 300 K, over the 16 that stayed amorphous. The mean coordination counts an atom's neighbours, which lie within 1.18 times the sum of the covalent radii. The neighbours are counted in the same way. The rest are means over small cells, which the potential quenched faster. r²SCAN-D3 in the DFT code relaxed the atoms without spin, in a cell whose volume the potential had set, and HSE06 was run on the result. A gap lies between a cell's highest filled and lowest empty levels at Γ. The gap without tail states leaves about four orbitals per hundred atoms out of each band. The formation energy is from the elements' crystals, with no correction. The quench is many orders of magnitude faster than any real melt's, and the glass has no hydrogen or pores, so a deposited film may be denser or lighter. This composition may crystallise or unmix when it is really melted. In tests r²SCAN-D3 lowered the potential's resting cells by 20 to 75 meV/atom, so the potential's structures are approximate.", "check_against_measurements": {"summary": "This method's density was compared with 44 bulk chalcogenide glasses. It was 5% low on average and 12% low at worst, and a change between any two was off by 4.4% (root mean square). Between like glasses of one series it did no better than keeping the volume of an atom constant. The error follows the composition, for a reason that is unchecked. Ge–As–Se glasses with at most 25% Ge and at least 60% Se were 6 to 10% too light and GeS₂ 12%, while selenides with 33 to 40% Ge were within 2%, glasses with Ga within about 3%, and tellurides 0 to 5% too light. The number density is the same quantity over the known mean mass, so it has the same errors. No deposited film was compared, and nor was any gap, formation energy or coordination number.", "properties": {"density": {"bar": "met", "least_change_taken_as_resolved": "13%"}, "number density": {"bar": "met", "least_change_taken_as_resolved": "13%"}}}, "density_g_per_cm3": {"mean": 2.932, "standard_error": 0.013}, "atoms_per_nm3": {"mean": 32.137, "standard_error": 0.136}, "mean_coordination": {"mean": 2.616, "standard_error": 0.002}, "formation_energy_ev_per_atom": {"mean": -0.218, "standard_error": 0.003}, "r2scan_gap_ev": {"mean": 1.128, "standard_error": 0.199}, "r2scan_gap_without_tail_states_ev": {"mean": 1.949, "standard_error": 0.058}, "hse06_gap_ev": {"mean": 1.624, "standard_error": 0.262}, "hse06_gap_without_tail_states_ev": {"mean": 2.542, "standard_error": 0.066}, "each_glass_density_g_per_cm3": [2.966, 2.827, 2.975, 2.965, 2.995, 2.955, 2.947, 2.946, 2.824, 2.951, 2.953, 2.867, 2.982, 2.901, 2.92, 2.932], "neighbours": {"Ge": {"Ge": {"number": 0.058, "distance_angstrom": 2.717}, "S": {"number": 3.722, "distance_angstrom": 2.246}, "Te": {"number": 0.228, "distance_angstrom": 2.634}}, "S": {"Ge": {"number": 1.899, "distance_angstrom": 2.246}, "S": {"number": 0.027, "distance_angstrom": 2.057}, "Te": {"number": 0.079, "distance_angstrom": 2.433}}, "Te": {"Ge": {"number": 0.611, "distance_angstrom": 2.634}, "S": {"number": 0.414, "distance_angstrom": 2.433}, "Te": {"number": 1.066, "distance_angstrom": 2.795}}}, "small_cells": {"asked": 6, "relaxed": 6, "with_hse06": 6, "whose_relaxation_ended_early": 0, "with_crystalline_order": 0}, "run_times": ["a learned potential's quench at 0.5 K/ps in LAMMPS, 4 melts to a run, 4 runs (400 to 401 atoms): 5,592 to 7,645 s each on 4 vCPUs (AMD EPYC).", "a learned potential's quench of 6 small cells in LAMMPS (80 atoms): 206 s on 4 vCPUs (AMD EPYC).", "r²SCAN-D3 relaxation, 6 runs (80 atoms): 102 to 468 s each on 16 vCPUs (AMD EPYC, Intel Xeon).", "r²SCAN-D3 single point, 6 runs (80 atoms): 7 to 22 s each on 16 vCPUs (AMD EPYC, Intel Xeon).", "HSE06 single point, 6 runs (80 atoms): 17 to 56 s each on 16 vCPUs (AMD EPYC, Intel Xeon)."]}